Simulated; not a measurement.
{"step": "COH* → CO* + H*", "face": "IrAl(110)", "about": "Part of a network of reactions for the thermal atomic layer deposition of IrAl on itself. The slab was cut from the crystal at rev-vdW-DF2's lattice (a = 3.006 Å), and is 6.5 Å thick, with its lowest 50% of atoms held and Al and Ir outermost. In rev-vdW-DF2 it had the lowest surface energy, by only 1 to 3%, of 8 endings of 5 low-index faces that aren't polar, each in its smallest cell, at chemical potentials midway between those of the film's equilibria with its two neighbouring solids. In rev-vdW-DF2's tests of this slab with Cl, CO and an adatom, a finer k-mesh than the energies' moved an energy of adsorption by up to 0.04 eV (2.2%), a wider cell (where the site was the same) by 0.02 eV (1.0%), and more held layers by 0.08 eV (4.1%), where the percentages are of those energies' mean size.", "method": "Plane-wave PAW DFT in our DFT code. rev-vdW-DF2 made the structures and vibrations, from starts that learned potentials proposed, and r²SCAN+rVV10, optB88-vdW and RPBE are single points on those structures. optB88-vdW is close kin to rev-vdW-DF2, so their agreement shows little, and RPBE has no dispersion, so it binds large fragments too weakly. A star marks what is adsorbed. Each fragment is alone in its cell on a clean face, where a film that grows is crowded and rough. Energies are electronic, with no zero-point energy unless they say so. The slab is Al32Ir32, with its lowest 32 atoms held, in a cell of 1.02 nm² by 22.5 Å, with a dipole correction. Its k-mesh is 2×2 shifted for structures and 3×3 for energies, which are extrapolated from a Gaussian smearing of 0.2 eV. Each energy had a search for lower electronic states. rev-vdW-DF2's also tested for a magnet, and the other methods have spin only where it found one. Wavenumbers are with the slab held still, so by the reduced mass the stretch of a bond to one of its atoms is too low, by up to about half where that atom is much the lighter. Reactants and products are each at their lowest found, and apart, from runs that aren't among those timed here. Atoms count as bonded within 1.22 times the sum of their covalent radii plus 0.1 Å, and hollows of different stacking aren't told apart.", "search": "The learned potential PET-MAD began 18 scans and 40 guesses with the bonds half made, and refined the lowest, which it also tried at 24 other places. Another learned potential climbed from 32 copies of the lowest tops. DFT tried 3 of the lowest paths, and a lower one may exist. Moves between sites and conformers are taken to be faster than the step. One calculator jumped between all these structures, which is the likely cause of any warning on its trajectory's energy.", "known_errors": ["Against 15 barriers of small molecules on Ru, Rh, Ir and NiAl, derived from measurements (three are those of functionals that match molecular beams, one of them RPBE), the mean absolute error was 0.41 eV (46% of the mean size) in rev-vdW-DF2, 0.50 (55%) in r²SCAN+rVV10, 0.35 (39%) in optB88-vdW and 0.16 (18%) in RPBE. On average rev-vdW-DF2 put the 7 from the gas 0.56 eV (77%) too low, the 5 splittings on the surface 0.29 eV (31%) too low and the 3 recombinations 0.28 eV (22%) too high. In rev-vdW-DF2, 29 differences between them of over 0.2 eV (0.87 on average) were 58% off, and 86% had the right sign. So rev-vdW-DF2 missed our pass mark (0.2 eV and 25%, with differences under 50% off and 85% right in sign). RPBE met it. Trends between faces are barely tested. No measured case had a halogen, a precursor or a large ligand, or was on Mo or a silicide.", "A random 162 steps were searched again on PET-MAD alone, about three times as hard and from another seed. In rev-vdW-DF2 its top was over 0.1 eV lower (about 14% of a typical barrier) in 24, and that much higher in 11. Only 10 of the lower ones were converged saddles that lead to the products, and those were at most 0.5 eV lower.", "As a test of the program alone, VASP made r²SCAN+rVV10 single points on the same structures for 1099 steps of smaller fragments without spin. Its barriers differed from our DFT code's by a mean 0.004 eV (0.6% of their mean size), and by at most 0.03."], "outcome": "The top is a saddle that was converged on DFT's forces, with a negative curvature along its mode. DFT relaxations from its two sides gave the structures before and after it. Those could stop at 0.05 eV/Å, so either may be a shelf and no true minimum. The saddle's mode hardly changes the reacting O–H distance, so it's mainly another motion, such as a turn, a slide or an approach to the slab.", "top_above_the_reactants_eV": {"rev-vdW-DF2": 0.83, "r²SCAN+rVV10": 0.82, "optB88-vdW": 0.81, "RPBE": 0.82, "range": "0.02 eV, 2% of their mean size (0.02 eV without RPBE)"}, "reaction_energy_eV": {"rev-vdW-DF2": -1.5, "r²SCAN+rVV10": -1.59, "optB88-vdW": -1.57, "RPBE": -1.59, "range": "0.09 eV, 6% of their mean size (0.09 eV without RPBE)", "signs": "agree"}, "rates": {"about": "By transition-state theory, at kT/h over the highest in free energy of the top and the two sides, with no tunnelling, diffusion or count of equivalent paths. Where two fragments meet, a constant is per site, and is to be multiplied by both coverages. The adsorbate's atoms vibrate harmonically on a rigid slab, with imaginary modes and those under 50 cm⁻¹ raised to that, which understates the entropy of what is loosely bound.", "°C": [200, 300, 400], "forward": {"rev-vdW-DF2_zero_point_change_to_the_top_eV": -0.05, "rev-vdW-DF2_prefactor_over_the_top_at_300_°C_per_s": "1.6e+13", "log10_rate_constant_per_s": {"rev-vdW-DF2": [4.9, 6.4, 7.4], "r²SCAN+rVV10": [5.0, 6.5, 7.5], "optB88-vdW": [5.1, 6.6, 7.6], "RPBE": [5.0, 6.4, 7.5], "range": [0.2, 0.2, 0.2], "range_without_RPBE": [0.2, 0.2, 0.2]}}, "backward": {"rev-vdW-DF2_zero_point_change_to_the_top_eV": 0.06, "rev-vdW-DF2_prefactor_over_the_top_at_300_°C_per_s": "1.9e+12", "log10_rate_constant_per_s": {"rev-vdW-DF2": [-13.1, -8.7, -5.6], "r²SCAN+rVV10": [-14.1, -9.5, -6.3], "optB88-vdW": [-13.7, -9.2, -6.0], "RPBE": [-14.0, -9.4, -6.2], "range": [1.0, 0.8, 0.7], "range_without_RPBE": [1.0, 0.8, 0.7]}}}, "in_rev-vdW-DF2": {"apart": {"COH*": "C to 2 Ir", "CO*": "C to 1 Ir", "H*": "H to 1 Ir"}, "along_the_path": {"before": {"eV_against_the_top_on_the_structures_mesh": -0.84, "parting_O2–H3_Å": 0.98, "bonded": "C to 2 Ir"}, "top": {"eV_against_the_top_on_the_structures_mesh": 0.0, "parting_O2–H3_Å": 1.0, "bonded": "C to 1 Ir"}, "after": {"eV_against_the_top_on_the_structures_mesh": -2.4, "parting_O2–H3_Å": 3.5, "bonded": "C to 1 Ir; H to 1 Ir"}}, "at_the_top": {"bonds_to_the_slab_Å": {"C1–Ir(s)": [1.78]}, "own_bonds_Å": {"C1–O2": 1.28, "O2–H3": 1.0}, "bader_charge_e": -0.09, "bader_charges_e": {"C1": 0.46, "O2": -1.15, "H3": 0.6}, "work_function_eV": {"clean": 5.22, "with_it": 4.75}, "d_band_centre_of_the_bonded_atoms_when_clean_eV": -1.69, "largest_move_of_a_slab_atom_Å": 0.25, "wavenumbers_cm-1": "133i 73 96 329 375 518 1053 1505 3189", "structure_Å": "C1 0.00 0.00 1.60; O2 -0.35 -0.49 2.73; H3 -0.92 -1.30 2.57; Ir(s) 0.45 0.64 0.00"}}, "run_times": ["a search for a fragment's poses with the learned potential PET-MAD (67 atoms): 147 s on 16 vCPUs (AMD EPYC).", "a search for a step's saddles with the learned potential PET-MAD (67 atoms): 702 s on 16 vCPUs (AMD EPYC).", "rev-vdW-DF2 search for a saddle and its ends in our DFT code, with the learned potential PET-MAD choosing the steps, 2 runs (67 atoms): 324 to 749 s each on 16 vCPUs (AMD EPYC, Intel Xeon).", "rev-vdW-DF2 relaxation of a slab in our DFT code (64 atoms): 18 s on 16 vCPUs (AMD EPYC).", "rev-vdW-DF2 single point on a slab in our DFT code, with a search for lower electronic states, 3 runs (64 to 67 atoms): 18 to 173 s each on 16 vCPUs (AMD EPYC).", "r²SCAN+rVV10 single point on a slab in our DFT code, with a search for lower electronic states, 2 runs (64 to 67 atoms): 67 to 94 s each on 16 vCPUs (AMD EPYC).", "optB88-vdW single point on a slab in our DFT code, with a search for lower electronic states, 2 runs (64 to 67 atoms): 24 to 47 s each on 16 vCPUs (AMD EPYC).", "RPBE single point on a slab in our DFT code, with a search for lower electronic states, 2 runs (64 to 67 atoms): 18 s each on 16 vCPUs (AMD EPYC).", "searches for saddles and their ends with a learned potential, and not DFT (67 atoms): 18 s on one shared H100.", "rev-vdW-DF2 force constants of an adsorbate by finite differences in our DFT code (67 atoms): 186 s on 16 vCPUs (AMD EPYC)."]}